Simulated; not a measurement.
{"formula": "C17H17NO2S", "space_group": "P2_1", "property": "relaxed structure and formation energy", "method": {"name": "r²SCAN+rVV10", "program": "dft", "known_error": "On molecular and organic crystals with hydrogen in our tests, none with a Hubbard U, it put 14 formation energies 0.1 eV per atom below their measured enthalpies, and made volumes 5% too small, on average. Its competing phases and elements may have used any of our builds. Put on one zero, their energies agreed within 0.13 meV per atom in nine of ten, but about one magnetic run in fifty ended in another state."}, "notes": ["The hull is built from a list of measured and predicted phases of these elements, in the same method. Most of those were relaxed by a learned potential and then loosely by DFT, which in a few left the potential's cell as it was.", "The formation energy leaves out zero-point energy, which matters with so much hydrogen, and in our tests those of compounds rich in N–H bonds lay 0.06 to 0.19 eV per atom below their measured enthalpies.", "The cohesive energy is relative to free atoms, and not to free molecules.", "An organic compound can lie far above the hull and still keep, since its bonds change only over high barriers.", "The groups are judged by their atoms' distances, and leave out bonds to metals.", "A label such as C1 counts that element's sites, in the structure's order.", "The formation energy is relative to graphite, H₂ molecules, O₂ molecules, N₂ molecules and orthorhombic S₈.", "Our list of phases has no other structure of this formula, so none was compared.", "In a crystal of molecules, the gap in r²SCAN+rVV10 was typically 35 to 45% narrower than by G₀W₀ in our tests."], "values": {"formation_energy_eV_per_atom": -0.137, "energy_above_hull_meV_per_atom": 163, "cohesive_energy_eV_per_atom": 4.99, "band_gap_eV": 3.41, "gap_is_direct": false, "least_direct_gap_eV": 3.44, "density_g_per_cm3": 1.48, "volume_Å3_per_atom": 8.87, "magnetic_order": "none", "covalent_groups_of_non_metals_per_formula_unit": {"C17H17NO2S": 1}, "dimensions_of_bonding": 0, "is_polar": true, "nearest_neighbours_Å": {"H–O": 0.98, "H–N": 1.02, "C–H": 1.08, "C–O": 1.24, "C–C": 1.39, "C–S": 1.77}, "neighbours": {"C1, C3, C4, C5, C6, C7, C10, C15 and C16": "1 H at 1.08 to 1.09 Å and 2 C at 1.39 to 1.40 Å (C–C–C 120 to 121°)", "C2": "3 H at 1.09 Å and 1 C at 1.52 Å", "C8": "1 H at 1.10 Å, 1 O at 1.42 Å and 2 C at 1.52 and 1.53 Å", "C9": "2 C at 1.39 and 1.41 Å and 1 N at 1.41 Å", "C11": "1 H at 1.10 Å and 3 C (1 at 1.52 and 2 at 1.53 Å)", "C12": "2 C at 1.40 and 1.41 Å (119° apart) and 1 S at 1.77 Å", "C13": "3 C (1 at 1.39, 1 at 1.40 and 1 at 1.50 Å)", "C14": "1 O at 1.24 Å, 1 N at 1.35 Å (O–C–N 121°) and 1 C at 1.52 Å", "C17": "1 H at 1.09 Å, 2 C at 1.50 and 1.53 Å (C–C–C 114°) and 1 S at 1.85 Å", "H1, H2, H3, H4, H5, H6, H7, H8, H9, H10, H11, H12, H13, H14 and H16": "1 C at 1.08 to 1.10 Å", "H15": "1 N at 1.02 Å, facing 1 O at 2.07 Å (N–H···O 140°)", "H17": "1 O at 0.98 Å, facing 1 O at 1.82 Å (O–H···O 160°)", "O1": "1 C at 1.24 Å", "O2": "1 H at 0.98 Å and 1 C at 1.42 Å", "N": "1 H at 1.02 Å and 2 C at 1.35 and 1.41 Å (C–N–C 126°)", "S": "2 C at 1.77 and 1.85 Å (103° apart)"}, "lowest_mixture_of_other_formulas": [{"formula": "C", "share_of_atoms": 0.388}, {"formula": "CH4", "space_group": "I-43m", "share_of_atoms": 0.296, "formation_energy_eV_per_atom": -0.258, "structure_is_from": "the Materials Project"}, {"formula": "H2O", "space_group": "R-3", "share_of_atoms": 0.158, "formation_energy_eV_per_atom": -1.067, "structure_is_from": "the Materials Project"}, {"formula": "(NH4)2S", "space_group": "Fm-3m", "share_of_atoms": 0.109, "formation_energy_eV_per_atom": -0.377, "structure_is_from": "OQMD"}, {"formula": "(NH4)2S5", "space_group": "P2_1/c", "share_of_atoms": 0.049, "formation_energy_eV_per_atom": -0.3, "structure_is_from": "the Materials Project"}], "energy_above_that_mixture_meV_per_atom": 163}, "structure": {"cell": {"a": 5.286, "b": 8.626, "c": 14.826, "beta": 94.52}, "sites": [["C", "2a", -0.0111, 0, 0.269], ["C", "2a", 0.0845, 0.6981, 0.4333], ["C", "2a", 0.0808, 0.0867, 0.3432], ["C", "2a", 0.0907, 0.5983, 0.0456], ["C", "2a", 0.099, 0.0147, 0.1873], ["C", "2a", 0.1828, 0.5389, 0.1288], ["C", "2a", 0.2246, 0.7127, 0.0033], ["C", "2a", 0.2576, 0.6897, 0.3566], ["C", "2a", 0.2785, 0.1916, 0.3365], ["C", "2a", 0.297, 0.1186, 0.1798], ["C", "2a", 0.3328, 0.5233, 0.3337], ["C", "2a", 0.3883, 0.2088, 0.2537], ["C", "2a", 0.4108, 0.5934, 0.1715], ["C", "2a", 0.4279, 0.4284, 0.4161], ["C", "2a", 0.458, 0.2094, 0.8708], ["C", "2a", 0.4508, 0.7686, 0.0455], ["C", "2a", 0.4801, 0.0259, 0.7402], ["H", "2a", 0.0023, 0.8136, 0.4374], ["H", "2a", -0.0027, 0.076, 0.4071], ["H", "2a", 0.0315, 0.9455, 0.1293], ["H", "2a", 0.0871, 0.0548, 0.9861], ["H", "2a", 0.0725, 0.1159, 0.5765], ["H", "2a", 0.0775, 0.448, 0.16], ["H", "2a", 0.1706, 0.4228, 0.7241], ["H", "2a", 0.1912, 0.6732, 0.4974], ["H", "2a", 0.1548, 0.7569, 0.9376], ["H", "2a", 0.1534, 0.7331, 0.2946], ["H", "2a", 0.159, 0.4659, 0.3057], ["H", "2a", 0.2807, 0.2521, 0.8382], ["H", "2a", 0.314, 0.0936, 0.7157], ["H", "2a", 0.3848, 0.1311, 0.1165], ["H", "2a", 0.4008, 0.2135, 0.4724], ["H", "2a", 0.4433, 0.3579, 0.9869], ["H", "2a", 0.4453, 0.8646, 0.4149], ["O", "2a", 0.4623, 0.9874, 0.5153], ["O", "2a", 0.4809, 0.7797, 0.3741], ["N", "2a", 0.3674, 0.2758, 0.414], ["S", "2a", 0.347, 0.8308, 0.7559]], "relaxed_in": "r²SCAN+rVV10", "before_relaxation": {"source": "a measured one from the Crystallography Open Database", "space_group": "P2_1", "cell": {"a": 5.449, "b": 8.709, "c": 14.951, "beta": 94.31}, "sites": [["C", "2a", 0.0008, 0, 0.2693], ["C", "2a", 0.0878, 0.6875, 0.4306], ["C", "2a", 0.0907, 0.0851, 0.3423], ["C", "2a", 0.1073, 0.592, 0.0485], ["C", "2a", 0.1084, 0.0148, 0.1886], ["C", "2a", 0.1944, 0.5316, 0.1299], ["C", "2a", 0.238, 0.7055, 0.007], ["C", "2a", 0.2616, 0.68, 0.3562], ["C", "2a", 0.2845, 0.1869, 0.336], ["C", "2a", 0.3003, 0.1153, 0.1812], ["C", "2a", 0.3347, 0.5146, 0.3336], ["C", "2a", 0.3916, 0.2035, 0.2544], ["C", "2a", 0.4151, 0.5837, 0.1725], ["C", "2a", 0.4288, 0.4217, 0.4159], ["C", "2a", 0.4562, 0.1986, 0.8681], ["C", "2a", 0.4569, 0.7581, 0.0494], ["C", "2a", 0.4807, 0.0164, 0.7396], ["H", "2a", 0.02, 0.7927, 0.44], ["H", "2a", 0.021, 0.0777, 0.3978], ["H", "2a", 0.04, 0.9547, 0.1384], ["H", "2a", 0.052, 0.0547, 0.9838], ["H", "2a", 0.053, 0.1217, 0.5799], ["H", "2a", 0.099, 0.4447, 0.1567], ["H", "2a", 0.139, 0.4347, 0.7247], ["H", "2a", 0.168, 0.6617, 0.4865], ["H", "2a", 0.176, 0.7547, 0.949], ["H", "2a", 0.178, 0.7177, 0.3024], ["H", "2a", 0.191, 0.4677, 0.3123], ["H", "2a", 0.305, 0.2307, 0.8388], ["H", "2a", 0.334, 0.0747, 0.7162], ["H", "2a", 0.378, 0.1327, 0.128], ["H", "2a", 0.412, 0.2217, 0.4604], ["H", "2a", 0.449, 0.3297, 0.975], ["H", "2a", 0.449, 0.8357, 0.4056], ["O", "2a", 0.4662, 0.9799, 0.5174], ["O", "2a", 0.4799, 0.767, 0.3755], ["N", "2a", 0.3733, 0.2699, 0.4129], ["S", "2a", 0.3496, 0.8246, 0.755]]}}, "measured": ["Measured at 180 K: a = 5.449 Å, b = 8.709 Å, c = 14.951 Å and β = 94.31° (Ali et al., Journal of the Chemical Society, Perkin Transactions 1, 2000; COD 7213311). The relaxed volume is 4.8% smaller. In the measured cell, the relaxed fractional coordinates put every atom but H within 0.10 Å of its measured place, and every H within 0.27 Å. A measured place of H is often rough, above all where it was found with X-rays, which hardly see H and put it too near the atom that it is bonded to."], "notes_on_the_results": {"notes": ["DFT reaches this structure both by itself and after a learned potential has taken the relaxation's first steps. No distortion of lower symmetry was looked for, except any that an order of spins or orbitals brings, so the crystal may be unstable against one.", "The strongest bonds, judged by their lengths, form separate C₁₇H₁₇O₂NS groups, and the shortest contact between those is H–O at 1.82 Å. Between atoms other than H it is O–O at 2.76 Å.", "No moments survive from a start with parallel spins.", "The band gap is indirect, from the zone-boundary point k = (0.5, 0, −0.5) to a point near k = (0.5, 0.39, 0). The least direct gap lies at a point near k = (0.5, 0.33, 0). Here k is in the reciprocal axes of the conventional cell."]}, "run_times": {"relaxation_and_ground_state": ["The learned potential PET-MAD, first guess at the structure, which DFT may not use (76 atoms): 92 s on 4 vCPUs (AMD EPYC).", "r²SCAN+rVV10 single point, 2 runs (76 atoms, 16 k-points, spin-polarised): 22 to 23 s each on 16 vCPUs (AMD EPYC).", "r²SCAN+rVV10 relaxation, 5 runs (76 atoms): from 15 s (16 k-points, 2 steps) to 52 s (16 k-points, 13 steps) on 16 vCPUs (AMD EPYC), summing to 2.7 min.", "r²SCAN+rVV10 single point with band energies, 3 runs (76 atoms, 16 k-points): from 39 s (bands at 49 k-points) to 50 s (bands at 55 k-points) on 16 vCPUs, summing to 2.2 min.", "Together these used 96 vCPU-minutes."]}}